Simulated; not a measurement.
{"formula": "Bi2MoO6", "space_group": "Pca2_1", "property": "piezoelectric response", "method": {"name": "r²SCAN, from the Berry phases and stresses of strained cells, the Born charges and the vibrations at Γ, at 0 K", "program": "dft", "known_error": "In our tests of r²SCAN on three crystals like wurtzite, d₃₃ was 2 to 20% from the measured one, and a soft crystal's coefficients, or those whose electrons' and atoms' parts largely cancel, can be much further off."}, "notes": ["The coefficients are the independent ones of one domain, in Voigt's notation, with x along a and y in the plane of a and b. e is for a held strain, and d for a free crystal.", "The values leave out spin–orbit coupling."], "caution": "The crystal's structure or ground state is in some doubt; see the notes after the results.", "values": {"largest_longitudinal_e_C_per_m2": 3.63, "largest_longitudinal_d_pC_per_N": 45.2, "largest_shear_d_pC_per_N": 77.5, "size_of_hydrostatic_d_pC_per_N": 46.9, "largest_longitudinal_g_mV_m_per_N": 96.0, "largest_thickness_coupling_k2_percent": 33.7, "largest_shear_thickness_coupling_k2_percent": 37.4, "largest_clamped_film_e31f_C_per_m2": 2.0, "largest_harvesting_figure_GPa": 10.8, "e_C_per_m2": {"e15": 2.63, "e24": -0.09, "e31": 1.86, "e32": 0.98, "e33": 3.07}, "d_pC_per_N": {"d15": 77.5, "d24": -1.6, "d31": 18.6, "d32": -3.5, "d33": 31.7}, "elastic_constants_GPa": {"C11": 116, "C12": 40.7, "C13": -4.9, "C22": 96.3, "C23": 17.5, "C33": 101, "C44": 55.5, "C55": 34.0, "C66": 67.3}}, "structure": {"cell": {"a": 5.539, "b": 16.319, "c": 5.551}, "sites": [["Bi", "4a", 0.0257, 0.0772, 0.0123], ["Bi", "4a", 0.0234, 0.5771, 0.5], ["Mo", "4a", 0.0073, 0.7496, 0.9805], ["O", "4a", 0.0724, 0.6431, 0.8836], ["O", "4a", 0.0816, 0.1445, 0.4002], ["O", "4a", 0.1976, 0.272, 0.7143], ["O", "4a", 0.2229, 0.7714, 0.6376], ["O", "4a", 0.2355, -0.0004, 0.7256], ["O", "4a", 0.2356, 0.4996, 0.2111]], "relaxed_in": "r²SCAN", "starting_structure": "a measured one from the Crystallography Open Database"}, "ground_state": {"method": "r²SCAN", "program": "dft", "energy_above_hull_meV_per_atom": 0, "magnetic_order": "none"}, "notes_on_the_results": {"notes": ["The longitudinal e is largest in size along (x, y, z) = (0.64, 0.00, 0.77), at +3.63 C/m². Of that, −0.20 comes from the electrons with the atoms held, and +3.83 from the atoms' shifts.", "A plate's most nearly longitudinal thickness vibration has a coupling k² of up to 33.7%, with the plate's normal along (x, y, z) = (0.63, 0.00, 0.77). Along it, the static permittivity with the cell held is 34.5, and the stiffness against stretching is 85 GPa. A shear thickness vibration's k² is up to 37.4%, with the normal along a.", "In a film that its substrate holds in the plane, the transverse coefficient e₃₁,f, which is the charge on its faces for a stretch in the plane, is up to 2.00 C/m² in size, with the film's normal along c. The harvesting figure e₃₁,f²/ε is up to 10.8 GPa, with the normal along c, where the film's relative permittivity is 42.2.", "In size, the largest longitudinal d is 45.2 pC/N, along (x, y, z) = (0.71, 0.00, 0.71). The largest voltage coefficient g of a plate with electrodes on its faces, which is d over the free crystal's permittivity, both along its normal, is 96.0 mV m/N, along (x, y, z) = (0.63, 0.00, 0.78). The largest shear coefficient of any cut is 77.5 pC/N in size, with the field along a, and the shear in a plane that contains the field. The hydrostatic coefficient, which is the polarisation that an equal pressure on all sides gives, is 46.9 pC/N in size. For a field along the polar axis, in whichever sense gives the larger result, the least of the three principal strain coefficients is −3.5 pC/N.", "The remaining notes are on the crystal's structure and ground state.", "Only estimates put some other structures of this formula higher, so one may still be lower. They rest partly on a stored DFT result in the DFT code's r²SCAN+rVV10, shifted by a fit to the scale of the DFT code's r²SCAN, and partly on a structure that a learned potential relaxed, and DFT didn't.", "Without spin–orbit coupling, a wide gap in r²SCAN of an oxide of Bi is typically within about 10% of the measured edge of absorption."]}, "run_times": {"this_property": ["r²SCAN DFPT Γ-point phonons, permittivity and Born charges with their ground state (36 atoms, 32 k-points, 128-point k-mesh for the field's response in a reduced basis): 1.7 h on 16 vCPUs (AMD EPYC).", "r²SCAN single point with Berry-phase polarisation, 7 runs (36 atoms, 50 k-points): 52 s to 3.2 min each on 16 vCPUs, summing to 14 min.", "Together these used 31 vCPU-hours."]}}